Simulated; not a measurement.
{"title": "HCl breaking the Si–Si back bond of (*Si)₂SiCl₂, on Si(100)-(2×1), with one Cl on each dimer atom (after 1 HCl)", "sort": "cleavage of a back bond", "process": "chemical etching, by neutral molecules or atoms in a vacuum, with no ions, light or solvent", "equation": "(*Si)₂SiCl₂ + HCl(g) → (*Si)SiCl₃ + *SiH", "notation": "A star marks an atom that is bound to the rest of the solid, a dot a dangling bond, and (g) one molecule or atom in the gas.", "surface": "Si(100)-(2×1), with one Cl on each dimer atom. The surface had already been through (*Si)₂(*SiCl)SiCl + HCl(g) → (*Si)₂SiCl₂ + *SiHCl. Each earlier step gave the lowest such product that a search found, whatever its barrier.", "molecules": ["HCl, hydrogen chloride"], "series": [{"series": "A molecule breaks one of a surface atom's bonds (the etchant: HCl; the proton's relay: none; the atom's end groups: Cl₂; the atom's bonds to the solid: 2; the earlier steps: 1 × HCl; the kind of bond: one to the solid)", "what_changes": "the surface and its site, and where an atom has unlike bonds the one that breaks", "here": "Si(100)-(2×1), with one Cl on each dimer atom; site 1; (*Si)₂SiCl₂; bond to *Si (a back bond)"}, {"series": "A molecule breaks one of a surface atom's bonds (the etchant: HCl; the proton's relay: none; the surface: Si(100)-(2×1), with one Cl on each dimer atom; the site: 1; the atom's end groups at first: Cl; the kind of bond: one to the solid; the earlier steps' gas: HCl)", "what_changes": "the number of earlier steps on that atom, and where an atom has unlike bonds the one that breaks", "here": "1, (*Si)₂SiCl₂, bond to *Si (a back bond)"}, {"series": "A molecule breaks one of a surface atom's bonds (the etchant: HX; the proton's relay: none; the surface: Si(100)-(2×1), with one X on each dimer atom; the site: 1; the bond: to *Si (a back bond); the atom's end groups: X₂; the atom's bonds to the solid: 2; the earlier steps: 1 × HX)", "what_changes": "the halogen X", "here": "Cl"}], "method": {"slab": "The slab was cut from the bulk crystal, with 7 atomic layers and an H-capped back. The lowest 2 layers and their H are held. For this record DFT relaxed all but the 32 held atoms of the slab's 82 (Si₅₆H₁₇Cl₉), in a periodic cell of 10.87 by 10.87 Å at 90° (1.18 nm²) that is 27.5 Å high.", "dft": "Plane-wave PAW DFT, with a cutoff of 510 eV (around which the plane waves fade out), a 2×2 mesh of k-points shifted from Γ by 0.5 and 0.5 of a step, Gaussian smearing of 0.01 eV and a dipole correction. Each gas is one molecule in a box, at the same cutoff. Structures were converged on r²SCAN+rVV10's own forces, to 0.03 eV/Å unless a doubt says otherwise, by our optimiser, in which a learned potential only chooses the next point. Each energy is then a single point with a search for lower electronic states, magnetic ones included. The values in HSE06-D3(BJ), rev-vdW-DF2, RPBE and ωB97M-V are such single points on r²SCAN+rVV10's structures, and not those methods' own minima or saddles. RPBE has no dispersion term, so can put a state that dispersion binds, as it does a large adsorbed molecule, far too high.", "search": "Paths were searched with the potential PET-MAD (PET-MAD-S 1.6, learned from r²SCAN without spin), with D3(BJ) added. From 2 choices of reacting atoms it relaxed 80 poses with the bonds half made, tried to climb from 2 of them to saddles, and drove the bonds from 26 other starts, and found 0 paths. One of the lowest paths was then tried in DFT. Each saddle has a negative curvature in DFT, and was followed down on both sides. A lower path, or another reaction altogether, may exist. Any barrier between the gas and the path's start wasn't searched for in DFT. Beside those counts, a second search from 22 new starts, with another learned potential, offered DFT one further path. The path that is given came from it. The lowest product was also sought by a second search, from new starts. DFT also relaxed another form of the surface before the step, which was built by exchanging the places of unlike groups on one or two atoms.", "clusters": "A value “on a cluster” is the slab's in ωB97M-V, plus the named method's less ωB97M-V's on H13Cl3Si6, which is cut from each structure around the reacting atoms, with H on its 12 cut bonds. A gas is its own cluster. Those runs are the DFT code's, all-electron and scalar-relativistic, with the functionals in x2c-TZVPPall with added diffuse functions, and with no counterpoise correction. CCSD(T) is on restricted Hartree–Fock orbitals, with a frozen core and frozen natural orbitals, in x2c-TZVPPall, and MP2 adds the step to x2c-QZVPPall with diffuse functions, without extrapolating. Whatever the cluster leaves out, such as most of a molecule's binding by dispersion, stays the hybrid's. As a test of the cut, the change from r²SCAN+rVV10 to ωB97M-V in the barrier differs by 0.08 eV between cluster and slab, or 5% of that value. The lower form of the surface has a cluster of its own, around its reacting atoms and any other changed bonds, which is cut from the surface before the step too. No test of that cut is given.", "zero_point_terms": "They are harmonic, from the vibrations of 10 atoms at and around the reacting bonds, with all the others held.", "warnings": "The optimiser's points go through the program's interface for dynamics, which can warn of a trajectory's energy whenever the search jumps to an unrelated structure. A real change of electronic state at a given structure shows against its single point, and is then listed as a doubt."}, "known_errors": ["Where 17 saddles from the same search were set against experiments, mostly for small molecules on silicon and metals, r²SCAN+rVV10's energy from the gas was off by 0.38 eV on average (70% of their mean size), and too low in 16. Against seven measured activation energies of eliminations from silanes, halodisilanes and germanes in the gas, r²SCAN+rVV10 with zero-point terms was off by 0.18 eV on average (8%), and missed our mark on the changes between like reactions (0.28 eV off, or about 100% of their mean size). On those molecules ωB97M-V (7%) and CCSD(T) (5%) met our marks. The highest step of one atom's removal didn't predict the measured activation energies of eight whole etches of Si and SiO₂, and missed our mark. Three of those, all by halogens or their atoms, had a stage for which no path to a stable product was found, and the other five were off by 0.8 eV on average (about 80%).", "In a random 44 steps with a whole barrier, a harder search from another seed moved that by a mean 0.04 eV (3%), and lowered no highest saddle by over 0.05 eV, but in two it found only a barrier 0.3 or 0.5 eV (5 or 48%) higher. Of eight with a partial or stray path, it lowered one by 1.05 eV (75% of those barriers' mean). Of 11 with no barrier, it gave a saddle in one. ", "Energies are electronic ones, extrapolated to no smearing, with no zero-point, thermal or entropy terms and no spin–orbit coupling. They hold for this slab and coverage, and the slab's size wasn't varied for this case.", "A surface that earlier steps prepared may not be in its lowest form. "], "doubts": ["Some of these results are doubtful; see the notes after them."], "reacting_bonds": {"mechanism_searched": "The reacting Si atom gains Cl, and the Si atom from which it parts gains H.", "site_and_mechanism": "directly", "bonds_to_form": ["Si49–Cl83", "Si48–H84"], "bonds_to_break": ["Cl83–H84", "Si49–Si48"]}, "outcome": "One saddle was found on the path.", "values": [{"quantity": "barrier", "definition": "The energy of the saddle less that of the path's start.", "eV": {"r²SCAN+rVV10": 1.71, "CCSD(T) on a cluster": 1.97, "HSE06-D3(BJ)": 1.87, "rev-vdW-DF2": 1.59, "RPBE": 2.23, "ωB97M-V": 1.9}, "agreement": "The slab's 4 methods with dispersion span 0.31 eV, or 18% of r²SCAN+rVV10's value.", "zero_point_term_to_add_eV": {"r²SCAN+rVV10": -0.04}}, {"quantity": "saddle's energy from the gas", "definition": "The energy of the saddle less that of the reactants apart. It's negative where the saddle lies below the gas's level.", "eV": {"r²SCAN+rVV10": 1.51, "CCSD(T) on a cluster": 1.79, "HSE06-D3(BJ)": 1.68, "rev-vdW-DF2": 1.42, "RPBE": 2.29, "ωB97M-V": 1.72}, "agreement": "The slab's 4 methods with dispersion agree on the sign, and span 0.30 eV, or 20% of r²SCAN+rVV10's value. RPBE, without dispersion, has the same sign as r²SCAN+rVV10.", "zero_point_term_to_add_eV": {"r²SCAN+rVV10": -0.02}}, {"quantity": "reverse barrier", "definition": "The energy of the saddle less that of the path's end.", "eV": {"r²SCAN+rVV10": 2.14, "CCSD(T) on a cluster": 2.48, "HSE06-D3(BJ)": 2.15, "rev-vdW-DF2": 1.92, "RPBE": 2.09, "ωB97M-V": 2.52}, "agreement": "The slab's 4 methods with dispersion span 0.60 eV, or 28% of r²SCAN+rVV10's value.", "zero_point_term_to_add_eV": {"r²SCAN+rVV10": -0.1}}, {"quantity": "largest rise", "definition": "Each method's own largest rise from one state to a later one, between the reactants and the products, among the states that it calculated. In r²SCAN+rVV10 it's from the path's start to the saddle.", "eV": {"r²SCAN+rVV10": 1.71, "CCSD(T) on a cluster": 1.97, "HSE06-D3(BJ)": 1.87, "rev-vdW-DF2": 1.59, "RPBE": 2.29, "ωB97M-V": 1.9}, "agreement": "The slab's 4 methods with dispersion span 0.31 eV, or 18% of r²SCAN+rVV10's value.", "zero_point_term_to_add_eV": {"r²SCAN+rVV10": -0.04}}, {"quantity": "adsorption energy", "definition": "The energy of the path's start less that of the reactants apart. It's negative where the gas binds, before it reacts. Only places near the reacting sites were searched.", "eV": {"r²SCAN+rVV10": -0.19, "CCSD(T) on a cluster": -0.18, "HSE06-D3(BJ)": -0.2, "rev-vdW-DF2": -0.17, "RPBE": 0.05, "ωB97M-V": -0.18}, "agreement": "The slab's 4 methods with dispersion agree on the sign, and span 0.03 eV, or 16% of r²SCAN+rVV10's value. RPBE, without dispersion, has the opposite sign to r²SCAN+rVV10.", "zero_point_term_to_add_eV": {"r²SCAN+rVV10": 0.02}}, {"quantity": "reaction energy"}, {"quantity": "reaction energy, from a lower form of the surface"}], "rate_constants": {"about": "log₁₀ of rates in s⁻¹ over one saddle at one site, by harmonic transition-state theory. Each takes its method's energies, and r²SCAN+rVV10's quantum vibrations of the atoms that the zero-point terms cover, with those under 50 cm⁻¹ raised to that. The spread is that of the methods with dispersion. It isn't the whole error, since tunnelling, other paths, anharmonic motion and the other atoms' entropy are left out. None is given where a barrier is too low for the theory, or from a molecule that the method binds by under 3kT. They haven't been checked against measurements, and aren't rates of growth or etching.", "tables": [{"of": "From the gas over the saddle. It's for a free site and an ideal gas at 1 Torr, and holds while adsorbed molecules mostly desorb again. None is given where they would mostly fill the site.", "rates": [{"celsius": 25, "log10_per_second": {"r²SCAN+rVV10": -22.7, "CCSD(T) on a cluster": -27.4, "HSE06-D3(BJ)": -25.5, "rev-vdW-DF2": -21.1, "RPBE": -35.8, "ωB97M-V": -26.3}, "spread_in_decades": 6.3}, {"celsius": 250, "log10_per_second": {"r²SCAN+rVV10": -11.9, "CCSD(T) on a cluster": -14.6, "HSE06-D3(BJ)": -13.5, "rev-vdW-DF2": -11.0, "RPBE": -19.4, "ωB97M-V": -13.9}, "spread_in_decades": 3.6}, {"celsius": 600, "log10_per_second": {"r²SCAN+rVV10": -6.0, "CCSD(T) on a cluster": -7.6, "HSE06-D3(BJ)": -7.0, "rev-vdW-DF2": -5.5, "RPBE": -10.5, "ωB97M-V": -7.2}, "spread_in_decades": 2.1}]}, {"of": "From the path's start over the saddle. The molecule can desorb instead, so this doesn't rank gases by how readily they react.", "rates": [{"celsius": 25, "log10_per_second": {"r²SCAN+rVV10": -17.3, "CCSD(T) on a cluster": -21.8, "HSE06-D3(BJ)": -20.2, "rev-vdW-DF2": -15.4, "RPBE": null, "ωB97M-V": -20.7}, "spread_in_decades": 6.4}, {"celsius": 250, "log10_per_second": {"r²SCAN+rVV10": -5.4, "CCSD(T) on a cluster": -8.0, "HSE06-D3(BJ)": -7.1, "rev-vdW-DF2": -4.3, "RPBE": null, "ωB97M-V": -7.4}, "spread_in_decades": 3.7}]}, {"of": "Backwards from the path's end over the saddle.", "rates": [{"celsius": 25, "log10_per_second": {"r²SCAN+rVV10": -21.8, "CCSD(T) on a cluster": -27.5, "HSE06-D3(BJ)": -22.0, "rev-vdW-DF2": -18.0, "RPBE": -20.9, "ωB97M-V": -28.1}, "spread_in_decades": 10.1}, {"celsius": 250, "log10_per_second": {"r²SCAN+rVV10": -6.7, "CCSD(T) on a cluster": -10.0, "HSE06-D3(BJ)": -6.8, "rev-vdW-DF2": -4.6, "RPBE": -6.2, "ωB97M-V": -10.3}, "spread_in_decades": 5.7}, {"celsius": 600, "log10_per_second": {"r²SCAN+rVV10": 1.3, "CCSD(T) on a cluster": -0.6, "HSE06-D3(BJ)": 1.3, "rev-vdW-DF2": 2.6, "RPBE": 1.6, "ωB97M-V": -0.8}, "spread_in_decades": 3.4}]}]}, "notes": ["A separate search over sites and conformers found no product of this equation alone that lies more than 0.05 eV below this path's."], "states": {"about": "All of these are r²SCAN+rVV10's, unless a key names another method. An atom's number is its place in the cell, and a bonded neighbour is any atom within about 1.3 times the sum of the covalent radii, which at a saddle can be a mere contact. Energies count from the surface before the step, with any arriving gas far away. An imaginary wavenumber is from DFT's curvature along a direction that the optimiser's model gave, so its size is a lower limit. Stiff vibrations are the harmonic ones above 1300 cm⁻¹, of the atoms around the reacting bonds alone. Bader's charges are left out where their basins were doubtful, and on a slab with covalent bonds between like atoms, where their signs can mislead. Löwdin's are on another scale, and are too positive by the electrons that their orbitals miss, as their mean shows. A slab's gap and edges are those of the whole thin slab at its k-points, surface states and underside included, so they aren't the material's own. Those points omit Γ, so they can overstate even the slab's gap, and serve only to compare states. Where a molecule has no bound empty level, its LUMO is a state of its box. The dipole is the whole cell's, and is positive where its positive end is on top.", "in_order": [{"state": "the surface before the step", "is": "a minimum", "lengths_Å": {"Si49–Si48": 2.37}, "bonded_neighbours_Å": {"Si48": "Si56 2.35, Si36 2.36, Si49 2.37, Si33 2.39", "Si49": "Cl81 2.07, Cl73 2.08, Si41 2.37, Si48 2.37"}, "loewdin_charges_e": {"Si48": -0.02, "Si49": 0.64, "mean of all atoms": 0.04}, "gap_eV": {"r²SCAN+rVV10": 1.52, "HSE06-D3(BJ)": 1.97}, "band_edges_from_the_vacuum_eV": {"r²SCAN+rVV10": {"highest_filled": -6.2, "lowest_empty": -4.68}, "HSE06-D3(BJ)": {"highest_filled": -6.54, "lowest_empty": -4.56}}, "dipole_e_Å": -0.65}, {"state": "the arriving gas", "is": "a molecule of HCl", "lengths_Å": {"Cl83–H84": 1.28}, "stiff_vibrations_per_cm": [2972], "bonded_neighbours_Å": {"Cl83": "H84 1.28", "H84": "Cl83 1.28"}, "loewdin_charges_e": {"Cl83": -0.19, "H84": 0.28, "mean of all atoms": 0.05}, "homo_lumo_gap_eV": {"r²SCAN+rVV10": 7.77, "HSE06-D3(BJ)": 8.29}}, {"state": "the path's start", "is": "a minimum", "energy_eV": -0.19, "lengths_Å": {"Si49–Cl83": 4.89, "Si48–H84": 4.81, "Cl83–H84": 1.28, "Si49–Si48": 2.37}, "stiff_vibrations_per_cm": [2903], "bonded_neighbours_Å": {"Si48": "Si56 2.35, Si36 2.36, Si49 2.37, Si33 2.39", "Si49": "Cl81 2.08, Cl73 2.08, Si48 2.37, Si41 2.37", "Cl83": "H84 1.28", "H84": "Cl83 1.28"}, "loewdin_charges_e": {"Si48": -0.02, "Si49": 0.63, "Cl83": -0.2, "H84": 0.26, "mean of all atoms": 0.04}, "gap_eV": {"r²SCAN+rVV10": 1.53, "HSE06-D3(BJ)": 1.98}, "dipole_e_Å": -0.83}, {"state": "the saddle", "is": "a saddle", "energy_eV": 1.51, "lengths_Å": {"Si49–Cl83": 3.23, "Si48–H84": 1.74, "Cl83–H84": 1.84, "Si49–Si48": 2.87}, "angles_deg": {"H84–Cl83–Si49": 24, "Si48–Si49–Cl83": 60, "Cl83–H84–Si48": 117, "Si49–Si48–H84": 33}, "imaginary_wavenumber_per_cm": 609, "stiff_vibrations_per_cm": [1387], "bonded_neighbours_Å": {"Si48": "H84 1.74, Si56 2.38, Si33 2.38, Si36 2.39, Si49 2.87", "Si49": "H84 1.72, Cl81 2.04, Cl73 2.06, Si41 2.35, Si48 2.87", "Cl83": "none", "H84": "Si49 1.72, Si48 1.74"}, "loewdin_charges_e": {"Si48": 0.18, "Si49": 0.75, "Cl83": -0.4, "H84": 0.03, "mean of all atoms": 0.04}, "gap_eV": {"r²SCAN+rVV10": 1.43, "HSE06-D3(BJ)": 1.89}, "dipole_e_Å": -0.69}, {"state": "the path's end", "is": "a minimum", "energy_eV": -0.63, "lengths_Å": {"Si49–Cl83": 2.04, "Si48–H84": 1.48, "Cl83–H84": 2.65, "Si49–Si48": 3.97}, "stiff_vibrations_per_cm": [2209], "bonded_neighbours_Å": {"Si48": "H84 1.48, Si36 2.33, Si33 2.33, Si56 2.34", "Si49": "Cl73 2.04, Cl83 2.04, Cl81 2.04, Si41 2.39", "Cl83": "Si49 2.04", "H84": "Si48 1.48"}, "loewdin_charges_e": {"Si48": 0.14, "Si49": 0.88, "Cl83": -0.18, "H84": -0.09, "mean of all atoms": 0.04}, "gap_eV": {"r²SCAN+rVV10": 1.65, "HSE06-D3(BJ)": 2.1}, "dipole_e_Å": -0.62}]}, "structures": {"about": "Positions in Å of the reacting groups and the atoms that hold them, with the vacuum along +z. The minima and saddles are r²SCAN+rVV10's. The slab is periodic in its plane, so two bonded atoms may be printed a cell apart.", "the path's start": "Si33 0.00 5.45 12.51; Si36 2.74 2.73 12.28; Si41 4.15 6.72 13.77; Si48 1.42 4.01 13.76; Si49 2.78 5.37 15.15; Si56 0.49 2.21 14.96; Cl73 1.40 6.79 15.80; Cl81 3.30 4.75 17.06; Cl83 0.23 5.62 19.31; H84 1.00 5.60 18.28", "the saddle": "Si33 -0.04 5.46 12.51; Si36 2.76 2.76 12.31; Si41 4.19 6.75 13.69; Si48 1.33 3.99 13.77; Si49 2.90 5.77 15.39; Si56 0.52 2.12 15.00; Cl73 2.27 7.59 16.10; Cl81 3.33 4.84 17.15; Cl83 -0.24 5.38 15.99; H84 1.36 5.07 15.14", "the path's end": "Si33 -0.03 5.45 12.39; Si36 2.72 2.67 12.19; Si41 4.18 6.84 13.96; Si48 1.38 4.01 13.55; Si49 3.23 6.41 16.11; Si56 0.49 2.30 14.87; Cl73 2.94 8.35 16.70; Cl81 4.56 5.55 17.40; Cl83 1.44 5.51 16.49; H84 2.44 4.86 14.13"}, "notes_on_the_results": {"doubts": ["The layer is crowded, with a Cl of the reacting atom 2.96 Å from another atom's, and the energies include that strain or its relief."]}, "run_times": ["search for the lowest product with the learned potential PET-MAD and D3(BJ), 2 runs (82 to 84 atoms): 237 to 244 s each on 16 vCPUs (AMD EPYC).", "r²SCAN+rVV10 relaxation, with the learned potential PET-MAD choosing the steps, 8 runs (80 to 84 atoms): 23 to 141 s each on 16 vCPUs (AMD EPYC, AMD EPYC 9755, Intel Xeon).", "r²SCAN+rVV10 single point, with a search for lower electronic states, 11 runs (80 to 84 atoms): 41 to 100 s each on 16 vCPUs (AMD EPYC, Intel Xeon, Intel Xeon 6975P-C).", "r²SCAN+rVV10 relaxation of a molecule in the DFT code, with the learned potential PET-MAD choosing the steps (2 atoms): 11 s on 8 vCPUs (AMD EPYC).", "r²SCAN+rVV10 single point of a molecule in the DFT code, with a search for lower electronic states (2 atoms): 14 s on 8 vCPUs (AMD EPYC).", "relaxations with the learned potential PET-MAD and D3(BJ) (82 atoms): 143 s on 8 vCPUs (AMD EPYC).", "search for the step's paths with the learned potential PET-MAD and D3(BJ) (84 atoms): 2,068 s on 16 vCPUs (AMD EPYC).", "starts for a second search with the learned potential PET-MAD and D3(BJ) (84 atoms): 126 s on 8 vCPUs (AMD EPYC).", "searches for saddles and their ends with a learned potential, and not DFT (84 atoms): 22 s on one shared H100.", "single points on a second search's paths with the learned potential PET-MAD and D3(BJ) (84 atoms): 37 s on 4 vCPUs (AMD EPYC).", "r²SCAN+rVV10 search for saddles and their ends in the DFT code, with the learned potential PET-MAD choosing the steps (84 atoms): 458 s on 16 vCPUs (AMD EPYC).", "first guesses at the step's saddles with the learned potential PET-MAD and D3(BJ) (84 atoms): 125 s on 16 vCPUs (Intel Xeon).", "relaxations with a learned potential, and not DFT (84 atoms): 17 s on one shared H100.", "checks of the proposed structures with the learned potential PET-MAD and D3(BJ) (84 atoms): 19 s on 8 vCPUs (AMD EPYC).", "rev-vdW-DF2 single point of a molecule in the DFT code, with a search for lower electronic states (2 atoms): 8 s on 8 vCPUs (AMD EPYC).", "RPBE single point of a molecule in the DFT code, with a search for lower electronic states (2 atoms): 5 s on 8 vCPUs (AMD EPYC).", "HSE06-D3(BJ) single point of a molecule in the DFT code, with a search for lower electronic states (2 atoms): 11 s on 8 vCPUs (AMD EPYC).", "ωB97M-V single point of a molecule in the DFT code, with a search for lower electronic states (2 atoms): 29 s on 8 vCPUs (AMD EPYC).", "rev-vdW-DF2 single point, with a search for lower electronic states, 2 runs (82 atoms): 37 to 79 s each on 16 vCPUs (AMD EPYC, AMD EPYC 9755).", "RPBE single point, with a search for lower electronic states, 2 runs (82 atoms): 27 to 50 s each on 16 vCPUs (AMD EPYC, Intel Xeon 6975P-C).", "HSE06-D3(BJ) single point, with a search for lower electronic states (82 atoms): 13 s on one H200.", "ωB97M-V single point, with a search for lower electronic states, 2 runs (82 atoms): 39 to 41 s each on one H100.", "rev-vdW-DF2 single points on 3 structures in the DFT code, with a search for lower electronic states (84 atoms): 111 s on 16 vCPUs (AMD EPYC).", "RPBE single points on 3 structures in the DFT code, with a search for lower electronic states (84 atoms): 80 s on 16 vCPUs (AMD EPYC).", "HSE06-D3(BJ) single points on 3 structures in the DFT code, with a search for lower electronic states (84 atoms): 54 s on one H200.", "ωB97M-V single points on 3 structures in the DFT code, with a search for lower electronic states (84 atoms): 96 s on one H200.", "r²SCAN+rVV10 force constants by finite differences in the DFT code, 4 runs (82 to 84 atoms): 318 to 339 s each on 16 vCPUs (AMD EPYC).", "r²SCAN+rVV10 force constants by finite differences in the DFT code (2 atoms): 21 s on 8 vCPUs (AMD EPYC).", "HSE06-D3(BJ) single point, with a search for lower electronic states (82 atoms): 20 s on one H100.", "single points of a molecule or a capped cluster in HSE06-D3(BJ), ωB97M-V, r²SCAN+rVV10, in a triple-zeta basis, in the DFT code, 6 runs (2 to 22 atoms): 4 to 36 s each on 8 vCPUs (AMD EPYC, AMD EPYC 9755).", "CCSD(T) of a molecule or a capped cluster in a triple-zeta basis, with MP2 in a quadruple-zeta one, in the DFT code, 2 runs (20 atoms): 99 to 211 s each on 16 vCPUs (AMD EPYC, Intel Xeon 6975P-C).", "CCSD(T) of a molecule or a capped cluster in a triple-zeta basis, with MP2 in a quadruple-zeta one, in the DFT code (2 atoms): 4 s on 8 vCPUs (AMD EPYC).", "CCSD(T) of a molecule or a capped cluster in a triple-zeta basis, with MP2 in a quadruple-zeta one, in the DFT code, 3 runs (22 atoms): 47 to 62 s each on 32 vCPUs (AMD EPYC)."]}